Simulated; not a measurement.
{"formula": "Yb2Ge2O7", "space_group": "Fd-3m", "property": "orbital make-up of the electronic states", "method": {"name": "r²SCAN, with Löwdin's projections of the states", "program": "our DFT code", "known_error": "In our tests on 61 crystals, our DFT code and VASP agreed within 0.05 eV on a centre and 1 point on a share nine times in ten, but another choice of orbitals often changes a share by 10 to 60% of itself, and typically moves a centre by 0.1 eV, or by 0.3 for an early metal's d and 0.7 for a metal's p."}, "notes": ["Our DFT code projects the states on free atoms' orbitals, made orthogonal by Löwdin's method, and our own script averages over energy, so counts and shares are approximate.", "A shell's centre is the mean energy of the middle 80% of its filled states, over all its element's atoms, and its marks are the means around their 10% and 90% points. Its count includes its share of the bonds, so a formally empty shell has one too.", "What a shell has below the lowest energy that is counted, as in the 2s bands of N, O and F, is left out, so its count can be short.", "Energies are from the valence-band top, and states are counted down to −12 eV, or −17 for Ge 4s. A shell may have gaps between its marks, so its centre is a mean and needn't be a level. Weight in a distant band can pull a mark far out, and the centre too.", "The shares of the highest filled and the lowest empty state are means over any states that are degenerate with them. Those within 0.3 eV can differ, since a flatter band nearby can outweigh that state.", "The rest of the states lies in shells that aren't named, such as most elements' outer s, or in no orbital, as between the atoms. Most metals' empty p shells aren't projected on, so their neighbours' counts and shares take in part of that weight.", "The d shell of Yb is wide enough to take in part of the neighbours' states, so its weight in the filled states can be too high.", "These states are calculated without spin–orbit coupling, which would split Yb 4f.", "The remaining notes are on the crystal's structure and ground state.", "r²SCAN binds trivalent Yb too weakly, by about 0.6 eV for each Yb atom beyond its usual error, and divalent YbCl₂ by 0.4, in our tests against measurement. It also puts Yb's filled 4f levels too high, which narrows the gap of a compound of divalent Yb or closes it.", "Beside the open 4f shell of trivalent Ce, Eu or Yb, the gap in r²SCAN usually opens at the 4f levels, and was 4 to 8 times too narrow in our tests on five oxides.", "With spin–orbit coupling a gap in r²SCAN is usually too narrow, so it needn't be nearer the real one than the gap without.", "r²SCAN can choose the wrong magnetic order, or give one to a crystal that really has none."], "caution": "The crystal's structure or ground state is in some doubt; see the notes after the results.", "structure": {"origin_choice": 2, "cell": {"a": 9.83}, "sites": [["Yb", "16c", 0, 0, 0], ["Ge", "16d", 0.5, 0.5, 0.5], ["O", "8a", 0.125, 0.125, 0.125], ["O", "48f", 0.4222, 0.125, 0.125]], "relaxed_in": "r²SCAN", "starting_structure": "a measured one from the Crystallography Open Database"}, "values": {"filled_shells": {"Yb 5d": {"electrons_per_atom": 1.1, "centre_eV": -3.31, "lower_mark_eV": -5.2, "upper_mark_eV": -1.3}, "Yb 4f": {"electrons_per_atom": 13.1, "centre_eV": -1.33, "lower_mark_eV": -2.4, "upper_mark_eV": -0.4}, "Ge 4s": {"electrons_per_atom": 0.6, "centre_eV": -7.67, "lower_mark_eV": -9.0, "upper_mark_eV": -4.2}, "Ge 4p": {"electrons_per_atom": 1.0, "centre_eV": -4.77, "lower_mark_eV": -6.9, "upper_mark_eV": -2.4}, "O 2p": {"electrons_per_atom": 5.0, "centre_eV": -2.84, "lower_mark_eV": -5.9, "upper_mark_eV": -1.0}}, "shares_within_0.3_eV_of_the_valence_band_top_percent": {"Yb 4f": 75, "O 2p": 22, "Yb 5d": 1, "the rest": 1}, "shares_within_0.3_eV_of_the_conduction_band_bottom_percent": {"Yb 4f": 88, "O 2p": 10, "the rest": 1}, "shares_of_the_highest_filled_state_percent": {"Yb 4f": 71, "O 2p": 28, "the rest": 1}, "shares_of_the_lowest_empty_state_percent": {"Yb 4f": 97, "O 2p": 1, "the rest": 2}, "other_spins_edge_below_the_valence_band_top_eV": 0.33, "other_spins_edge_above_the_conduction_band_bottom_eV": 2.97, "top_and_bottom_have_opposite_spins": false}, "ground_state": {"method": "r²SCAN", "program": "our DFT code", "energy_above_hull_meV_per_atom": 0, "magnetic_order": "ferromagnetic", "kind_of_order_is_decided_in_this_method": false}, "notes_on_the_results": {"notes": ["The remaining notes are on the crystal's structure and ground state.", "The magnetic order is undecided, since the lowest states are too close to rank with confidence.", "The gap depends on the order: in r²SCAN and on the same k-points, another state, with opposed spins and no net moment, has a gap that is 0.08 eV wider."]}, "run_times": {"this_property": ["Our DFT code, r²SCAN single point with density of states (22 atoms, 5×5×5 k-mesh, 10×10×10 k-mesh for the density of states, spin-polarised): 41 s on 16 vCPUs (AMD EPYC)."]}}